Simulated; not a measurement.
{"formula": "Y2Ga3Ge", "space_group": "Pmm2", "property": "electric field gradients and quadrupole couplings", "method": {"name": "r²SCAN", "program": "dft", "known_error": "In our tests on 74 crystals, 83 quadrupole couplings of various elements lay typically 10% from the measured ones, and within 25% four times in five, though small ones can be far off."}, "notes": ["The gradients are for atoms at rest. Vzz is the tensor's principal value of largest size. A coupling is the size of eQVzz/h, for the isotope's tabulated quadrupole moment Q (Stone, IAEA, INDC(NDS)-0833, 2021). A site's number counts its element's sites in the structure's order."], "caution": "Some of these results are doubtful; see the notes after them.", "structure": {"cell": {"a": 4.111, "b": 4.164, "c": 7.204}, "sites": [["Y", "1a", 0, 0, 0], ["Y", "1b", 0, 0.5, 0.4944], ["Ga", "1c", 0.5, 0, 0.3353], ["Ga", "1c", 0.5, 0, 0.6672], ["Ga", "1d", 0.5, 0.5, 0.8262], ["Ge", "1d", 0.5, 0.5, 0.1613]], "relaxed_in": "r²SCAN", "starting_structure": "a calculated one, made by putting other elements into a structure from the Materials Project or the Crystallography Open Database and relaxing it with the learned potential PET-OMat"}, "values": {"sites": {"Y1": {"Vzz_1e21_V_per_m2": -1.82, "asymmetry": 0.94}, "Y2": {"Vzz_1e21_V_per_m2": 1.76, "asymmetry": 0.94}, "Ga1": {"Vzz_1e21_V_per_m2": 3.38, "asymmetry": 0.43, "Vzz_axis": "along b", "isotope": "69Ga", "quadrupole_coupling_size_MHz": 14.0, "highest_NQR_line_MHz": 7.21}, "Ga2": {"Vzz_1e21_V_per_m2": -0.77, "asymmetry": 0.34, "Vzz_axis": "along b", "isotope": "69Ga", "quadrupole_coupling_size_MHz": 3.19, "highest_NQR_line_MHz": 1.63}, "Ga3": {"Vzz_1e21_V_per_m2": 2.65, "asymmetry": 0.89, "Vzz_axis": "along c (towards a neighbouring Ge)", "isotope": "69Ga", "quadrupole_coupling_size_MHz": 10.9, "highest_NQR_line_MHz": 6.15}, "Ge": {"Vzz_1e21_V_per_m2": -4.95, "asymmetry": 0.31, "isotope": "73Ge", "quadrupole_coupling_size_MHz": 23.5, "highest_NQR_line_MHz": 3.88}}}, "ground_state": {"method": "r²SCAN", "program": "dft", "energy_above_hull_meV_per_atom": 0, "magnetic_order": "none"}, "notes_on_the_results": {"notes": ["By Löwdin's projections, Ga1's p orbital along the axis of Vzz holds 0.71 electrons, and the two across it 0.85 each on average; Ga2's p orbital along the axis of Vzz holds 0.79 electrons, and the two across it 0.84 each on average; Ga3's p orbital along the axis of Vzz holds 0.73 electrons, and the two across it 0.85 each on average. These counts move charge from anions to cations, so they compare only between sites with like neighbours, and to about 0.03 electron. In our tests an imbalance of under 0.2 electron followed the gradient poorly.", "At Y1, Y2 and Ge, a coarser mesh of k-points may change the gradient by up to a quarter, or by 0.04 × 10²¹ V/m² where it is small.", "Where the asymmetry is near 1, Vzz's sign and axis say little."]}, "run_times": {"this_property": ["r²SCAN single point with electric field gradients (6 atoms, 3,136 k-points): 29 s on 16 vCPUs (AMD EPYC).", "r²SCAN single point with electric field gradients (6 atoms, 1,452 k-points): 53 s on 4 vCPUs (AMD EPYC).", "r²SCAN single point (6 atoms, 720 k-points): 38 s on 4 vCPUs (AMD EPYC).", "Together these used 14 vCPU-minutes."]}}